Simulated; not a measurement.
{"what": "The passage of one Ir atom through monolayer 1T-PtSe₂ with two Se vacancies, one in each face and as close as they can be.", "series": ["Metals through monolayer 1T-PtSe₂ with two Se vacancies, one in each face and as close as they can be (the metal changes)", "Ir through openings in monolayer 1T-PtSe₂ (the opening changes)", "Ir through sheets with two chalcogen vacancies, one in each face and as close as they can be (the sheet changes)"], "method": "Plane-wave PAW DFT in our DFT code, with a smooth cutoff about 570 eV, Gaussian smearing of 0.01 eV, a dipole correction and a search for lower electronic states at each minimum and top. Structures, and every value that names no other method, are from r²SCAN+rVV10 on Γ alone, at its own lattice constant. The values of HSE06+rVV10, rev-vdW-DF2, RPBE are single points at those structures, and not their own minima or saddles. HSE06's rVV10 has our DFT code's own fitted damping. RPBE has no dispersion. VASP 6.6.1 repeated r²SCAN+rVV10's single points with its own PAW datasets, at 600 eV. Each value under energies includes the change that r²SCAN+rVV10 gave on a Γ-centred 3×3 k-mesh. The periodic cell is neutral, with one guest, and the sheet free-standing, with no substrate, metal film or field. Energies are static, with no zero-point or thermal terms, and with collinear spin and no spin–orbit coupling.", "search": "The learned potential PET-MAD-S 1.6 proposed the structures: it dropped the atom on up to ten spots of each face (or of one, where they're alike) and put it at 16 random places in the sheet, all within 3.4 Å of the defect's middle, and relaxed 15 ways through, of which 3 had their minima relaxed in DFT. The minima and tops given here were then relaxed in r²SCAN+rVV10, with every atom free and the cell fixed, the tops by a climbing elastic band. The atom was also dropped into the widest channel in r²SCAN+rVV10 itself. The path is the lowest over all those hops, which may be joined through copies by symmetry. Hops that looked far lower than the highest weren't climbed. No path was tried on which the atom stays behind in place of one of the sheet's, so a lower route may exist. The landings and the path were chosen on the coarser k-mesh. In choosing the deepest minimum, one more within 0.15 eV of the lowest was also compared on the finer one.", "lab_check": "The barriers are unchecked, as we found no measured one for a metal's passage through a known opening. Against related measurements, mostly on supported sheets or bulk crystals, r²SCAN+rVV10 missed two of our marks. Taking a top under the free atom's energy plus 0.3 eV as passable, it gave 4 of 5 reported outcomes (3 of them inferred with DFT's help), but not the only one that was blocked, Au at bilayer silica. For K on graphene it gave a binding 46% (0.46 eV) stronger, and a height just over 7% lower, than those on graphite, against marks of 25% and 7%. It met our marks on 6 bond lengths in graphene's holes (1.2% off on average; 4 are EXAFS fits of N-doped carbon powders) and on adatoms' sites and magnetism (5 of 6 right, but not Co's site).", "known_errors": "The search can miss a lower path or minimum. A second one, with other random starts and twice the effort, moved 5 of 58 random cases' barriers by over 0.1 eV: one down by 0.4 eV (53%), and four up by 8 to 14%. Another learned potential led DFT to a barrier over 0.1 eV lower in 2 of 27 (by 4 to 5%), and to such a deeper minimum in 1 of 28 (by 7% of its binding). Cells about twice as large moved 10 barriers by 0.05 eV on average (1.5% of their mean, but 45% of the smallest), and their binding energies by up to 7%, though the cases that depend most on the k-mesh weren't among them. In 4 cases VASP, on the same structures, differed by up to 0.02 eV in the barrier (at most 8%) and up to 0.13 eV in the binding energy (29% of that one).", "definitions": "A minimum counts if the guest has pulled none of the sheet's atoms from its place and lies within 4.2 Å of the defect's axis, or else only where no other was found. A landing is the lowest such one that an atom dropped from that side relaxed into, which can lie within the sheet, or at which the proposed paths stopped at over 1.8 Å from the middle on that side, if the way from there has the same top. A barrier is the path's top over that landing, so it leaves out the energy to get away again afterwards. The binding energy is the free atom's and the empty sheet's, less that of the deepest minimum that counts, which needn't lie on the path. A height is over the sheet's middle plane, as that lies about the atom. The solid metal is fcc Ir.", "empty_sheet": {"cell": "Pt16Se30", "unstrained_lattice_constant_A": 3.684, "faces_are_alike": true, "widest_straight_channel_radius_to_the_nuclei_A": 2.01, "cell_moment_muB": {"r²SCAN+rVV10": 0.0, "HSE06+rVV10": 0.0, "rev-vdW-DF2": 0.0, "RPBE": 0.0, "r²SCAN+rVV10 in VASP": 0.0}, "highest_filled_and_lowest_empty_level_from_the_upper_vacuum_eV": {"r²SCAN+rVV10": [-5.62, -4.86], "HSE06+rVV10": [-5.77, -4.76]}, "about": "This is the lowest form that was found from starts near the plain cut. One whose atoms have hopped to other sites could be lower.", "largest_move_as_the_opening_relaxed_A": 0.13}, "free_atom_moment_muB": {"r²SCAN+rVV10": 3.0, "HSE06+rVV10": 3.0, "rev-vdW-DF2": 3.0, "RPBE": 3.0, "r²SCAN+rVV10 in VASP": 3.0}, "energies": {"barrier_from_above_eV": {"r²SCAN+rVV10": 1.19, "HSE06+rVV10": 1.31, "rev-vdW-DF2": 1.03, "RPBE": 1.05, "r²SCAN+rVV10 in VASP": 1.19}, "binding_energy_eV": {"r²SCAN+rVV10": 5.95, "HSE06+rVV10": 5.75, "rev-vdW-DF2": 6.02, "RPBE": 4.89, "r²SCAN+rVV10 in VASP": 5.9}, "top_over_the_free_atom_eV": {"r²SCAN+rVV10": -4.68, "HSE06+rVV10": -4.39, "rev-vdW-DF2": -4.74, "RPBE": -3.53, "r²SCAN+rVV10 in VASP": -4.62}, "top_over_the_deepest_minimum_eV": {"r²SCAN+rVV10": 1.27, "HSE06+rVV10": 1.36, "rev-vdW-DF2": 1.29, "RPBE": 1.36, "r²SCAN+rVV10 in VASP": 1.28}, "deepest_minimum_over_the_solid_metal_eV": {"r²SCAN+rVV10": 1.63}, "top_over_the_solid_metal_eV": {"r²SCAN+rVV10": 2.91}}, "agreement": {"barrier_from_above": "The 4 functionals span 0.28 eV (24% of r²SCAN+rVV10's value), and agree on the sign.", "binding_energy": "The 4 functionals span 1.13 eV (19% of r²SCAN+rVV10's value), and agree on the sign.", "top_over_the_free_atom": "The 4 functionals span 1.21 eV (26% of r²SCAN+rVV10's value), and agree on the sign."}, "rates": {"about": "log₁₀ of the passages a second of an atom at the upper landing, by Arrhenius's law with an assumed, and not calculated, attempt frequency of 10¹³ per second. It leaves out getting away on the far side, and the atom's leaving by easier ways.", "at_100_C": {"r²SCAN+rVV10": -3.1, "HSE06+rVV10": -4.7, "rev-vdW-DF2": -0.9, "RPBE": -1.2, "spread_in_decades": 3.8}, "at_400_C": {"r²SCAN+rVV10": 4.1, "HSE06+rVV10": 3.2, "rev-vdW-DF2": 5.3, "RPBE": 5.1, "spread_in_decades": 2.1}}, "landing_from_above": {"height_A": 1.32, "nearest_neighbours_A": {"Pt": [2.48, 2.48, 2.54]}, "guest_hirshfeld_moment_muB": 0.82, "guest_bader_charge_e": 0.06, "largest_move_of_a_sheet_atom_A": 0.13, "cell_moment_muB": {"r²SCAN+rVV10": 1.0, "HSE06+rVV10": 1.0, "rev-vdW-DF2": 1.0, "RPBE": 1.0, "r²SCAN+rVV10 in VASP": 1.0}, "highest_filled_and_lowest_empty_level_from_the_upper_vacuum_eV": {"r²SCAN+rVV10": [-5.45, -4.73], "HSE06+rVV10": [-5.75, -4.59]}}, "deepest_minimum": {"height_A": 0.78, "nearest_neighbours_A": {"Se": [2.34, 2.36, 2.36, 2.74], "Pt": [2.68, 2.71, 2.77]}, "guest_hirshfeld_moment_muB": 0.04, "guest_bader_charge_e": 0.16, "sheet_bonds_opened": ["Pt–Se from 2.51 to 3.49 Å", "Pt–Se from 2.51 to 3.76 Å", "Pt–Se from 2.54 to 3.73 Å"], "sheet_bonds_made": ["Pt–Pt from 3.42 to 2.69 Å", "Pt–Pt from 3.58 to 2.84 Å"], "largest_move_of_a_sheet_atom_A": 1.08, "cell_moment_muB": {"r²SCAN+rVV10": 1.0, "HSE06+rVV10": 1.0, "rev-vdW-DF2": 1.0, "RPBE": 1.0, "r²SCAN+rVV10 in VASP": 1.0}, "highest_filled_and_lowest_empty_level_from_the_upper_vacuum_eV": {"r²SCAN+rVV10": [-5.21, -4.96], "HSE06+rVV10": [-5.45, -4.89]}}, "top_of_the_path": {"height_A": 0.89, "nearest_neighbours_A": {"Pt": [2.39, 2.39, 2.93], "Se": [2.6, 2.6]}, "guest_hirshfeld_moment_muB": 0.49, "guest_bader_charge_e": 0.03, "largest_move_of_a_sheet_atom_A": 0.47, "cell_moment_muB": {"r²SCAN+rVV10": 1.0, "HSE06+rVV10": 1.0, "rev-vdW-DF2": 1.0, "RPBE": 1.0, "r²SCAN+rVV10 in VASP": 1.0}, "highest_filled_and_lowest_empty_level_from_the_upper_vacuum_eV": {"r²SCAN+rVV10": [-5.25, -4.84], "HSE06+rVV10": [-5.51, -4.64]}, "energy_of_bending_the_sheet_alone_eV": 1.0}, "lower_minimum_with_an_atom_of_the_sheet_out_of_its_place": {"under_the_deepest_that_counts_eV": 1.09, "height_A": 0.15, "from_the_axis_A": 1.91, "nearest_neighbours_A": {"Se": [2.39, 2.46, 2.47, 2.47], "Pt": [2.5]}, "sheet_bonds_opened": ["Pt–Se from 2.51 to 4.97 Å", "Pt–Se from 2.51 to 3.64 Å", "Pt–Se from 2.47 to 3.59 Å", "Pt–Se from 2.47 to 3.40 Å"], "sheet_bonds_made": ["Pt–Pt from 3.42 to 2.52 Å", "Pt–Pt from 3.58 to 2.55 Å"]}, "path": {"about": "From above to below, in r²SCAN+rVV10, without the finer mesh. Energies count from the landing from above, and the images' include the smearing's entropy.", "steps": [{"minimum_eV": 0.0, "height_A": 1.32, "nearest_neighbours_A": {"Pt": [2.48, 2.48, 2.54]}}, {"hop": "climbed", "top_eV": 1.19, "images_height_A": [1.32, 1.21, 0.89, 0.51, 0.23], "images_eV": [0.0, 0.59, 1.19, 0.97, 0.87], "images_cell_moment_muB": [1.0, 1.0, 1.0, 1.0, 1.0]}, {"minimum_eV": 0.87, "height_A": 0.23, "nearest_neighbours_A": {"Pt": [2.36, 2.37, 2.59], "Se": [2.56, 2.7]}}, {"hop": "climbed", "top_eV": 1.09, "images_height_A": [0.23, 0.02, -0.32, -1.16, -1.32], "images_eV": [0.87, 0.91, 1.09, 0.12, 0.0], "images_cell_moment_muB": [1.0, 1.0, 1.0, 1.0, 1.0]}, {"minimum_eV": 0.0, "height_A": -1.32, "nearest_neighbours_A": {"Pt": [2.48, 2.48, 2.54]}}], "crosses_this_far_from_the_axis_A": 0.7, "higher_paths_tops_eV": [1.39, 1.67]}, "structures": {"about": "Cartesian positions in Å, from r²SCAN+rVV10, of the guest and of 24 of the sheet's atoms about its way.", "cell": [[14.737, 0.0, 0.0], [-7.368, 12.763, 0.0], [0.0, 0.0, 17.0]], "empty": ["Pt -0.85 1.48 0.00", "Pt -2.74 4.75 0.00", "Se -0.89 3.64 1.27", "Se -2.71 2.59 -1.27", "Pt 2.74 -4.75 0.00", "Pt 0.85 -1.48 0.00", "Se 2.71 -2.59 1.27", "Se 0.89 -3.64 -1.27", "Pt 2.72 1.57 -0.09", "Se 4.52 0.53 1.29", "Se 2.66 -0.51 -1.37", "Pt 0.90 4.73 -0.05", "Se 2.72 3.66 1.29", "Se 0.89 2.56 -1.37", "Pt 4.55 -1.58 -0.05", "Se 4.64 2.68 -1.32", "Se -4.64 -2.68 1.32", "Pt -4.55 1.58 0.05", "Se -2.66 0.51 1.37", "Se -4.52 -0.53 -1.29", "Pt -0.90 -4.73 0.05", "Pt -2.72 -1.57 0.09", "Se -0.89 -2.56 1.37", "Se -2.72 -3.66 -1.29"], "landing_from_above": ["Ir 0.90 0.52 1.30", "Pt -0.93 1.59 0.00", "Pt -2.76 4.78 -0.01", "Se -0.92 3.71 1.28", "Se -2.79 2.65 -1.33", "Pt 2.76 -4.78 0.00", "Pt 0.91 -1.60 0.00", "Se 2.76 -2.65 1.28", "Se 0.89 -3.74 -1.33", "Pt 2.75 1.59 -0.07", "Se 4.54 0.52 1.30", "Se 2.70 -0.53 -1.36", "Pt 0.90 4.76 -0.04", "Se 2.72 3.68 1.30", "Se 0.89 2.61 -1.36", "Pt 4.58 -1.60 -0.04", "Se 4.67 2.70 -1.35", "Se -4.63 -2.67 1.33", "Pt -4.59 1.59 0.05", "Se -2.70 0.53 1.36", "Se -4.53 -0.52 -1.29", "Pt -0.92 -4.77 0.05", "Pt -2.72 -1.57 0.09", "Se -0.89 -2.60 1.36", "Se -2.72 -3.66 -1.29"], "deepest_minimum": ["Ir -2.29 2.30 0.89", "Pt -0.02 0.96 0.44", "Pt -2.83 4.86 -0.01", "Se -0.95 4.11 1.61", "Se -2.84 2.70 -1.35", "Pt 2.71 -4.75 -0.08", "Pt 0.84 -1.55 -0.03", "Se 2.69 -2.62 1.21", "Se 0.86 -3.72 -1.40", "Pt 2.70 1.60 -0.08", "Se 4.50 0.52 1.29", "Se 2.62 -0.50 -1.36", "Pt 0.87 4.78 0.04", "Se 2.72 3.68 1.32", "Se 0.79 2.59 -1.19", "Pt 4.53 -1.57 -0.08", "Se 4.59 2.66 -1.34", "Se -4.67 -2.67 1.34", "Pt -4.72 1.68 -0.14", "Se -1.89 0.13 1.72", "Se -4.45 -0.53 -1.22", "Pt -0.94 -4.80 -0.04", "Pt -2.67 -1.63 0.17", "Se -0.82 -2.75 1.35", "Se -2.76 -3.65 -1.33"], "top_of_the_path": ["Ir -0.26 -0.15 0.93", "Pt -1.09 1.89 -0.01", "Pt -2.80 4.86 -0.05", "Se -0.96 3.92 1.30", "Se -2.93 2.80 -1.45", "Pt 2.81 -4.85 -0.05", "Pt 1.09 -1.89 -0.01", "Se 2.91 -2.79 1.30", "Se 0.96 -3.94 -1.45", "Pt 2.62 1.51 -0.01", "Se 4.50 0.48 1.32", "Se 2.69 -0.59 -1.31", "Pt 0.91 4.81 -0.05", "Se 2.66 3.66 1.32", "Se 0.83 2.62 -1.31", "Pt 4.62 -1.62 -0.05", "Se 4.54 2.62 -1.26", "Se -4.64 -2.68 1.34", "Pt -4.59 1.64 -0.01", "Se -2.69 0.57 1.49", "Se -4.46 -0.52 -1.26", "Pt -0.88 -4.80 -0.01", "Pt -2.71 -1.57 0.20", "Se -0.85 -2.62 1.49", "Se -2.68 -3.61 -1.26"]}, "run_times": ["relaxation with r²SCAN+rVV10 in our DFT code (3 atoms): 9 s on 8 vCPUs (AMD EPYC).", "starting structures, relaxed by the learned potential PET-MAD-S 1.6 (46 atoms): 24 s on 4 vCPUs (AMD EPYC).", "r²SCAN+rVV10 relaxations in our DFT code, with searches for lower electronic states, 33 runs (46 to 47 atoms): 107 to 599 s each on 16 vCPUs (AMD EPYC, AMD EPYC 9755, Intel Xeon).", "a search for resting places and paths, by the learned potential PET-MAD-S 1.6 (47 atoms): 886 s on 8 vCPUs (AMD EPYC).", "r²SCAN+rVV10 climbing elastic band in our DFT code, with a search for lower electronic states at its top, 10 runs (47 atoms): 737 to 2,594 s each on 16 vCPUs (AMD EPYC).", "single points in our DFT code, with searches for lower electronic states, by r²SCAN+rVV10, rev-vdW-DF2, RPBE, 5 runs (1 to 47 atoms): 139 to 1,510 s each on 16 vCPUs (AMD EPYC, Intel Xeon 6975P-C).", "HSE06+rVV10 single point in our DFT code, started from r²SCAN+rVV10's, with searches for lower electronic states, 4 runs (1 to 47 atoms): 27 to 46 s each on one H200.", "HSE06+rVV10 single point in our DFT code, started from r²SCAN+rVV10's, with searches for lower electronic states (47 atoms): 54 s on one H100.", "single points in our DFT code, with searches for lower electronic states, by r²SCAN+rVV10 (46 atoms): 149 s on 16 vCPUs (AMD EPYC).", "r²SCAN+rVV10 relaxation of the solid metal in our DFT code (1 atoms): 9 s on 8 vCPUs (AMD EPYC)."]}